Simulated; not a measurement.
{"title": "Co-reactant's ligand exchange, on hydroxylated monoclinic HfO₂(-111), with 2.3 terminal OH and 2.3 bridging OH per nm²: first HfBr₄ binds at O–H and loses Br as HBr; and in this step H₂O replaces the grafted group's Br with OH, releasing HBr", "sort": "co-reactant's ligand exchange", "process": "Steps of this sort occur in a co-reactant's half-cycle of atomic layer deposition. These molecules and this surface are one of many combinations that were calculated for comparison, and need not be a working process.", "equation": "O–HfBr₃* + H₂O → O–HfBr₂(OH)* + HBr", "notation": "A star marks what is bound to the surface. The atoms before a grafted atom count the surface's hydrogens that its ligands have taken, and it may be bonded to more.", "surface": "hydroxylated monoclinic HfO₂(-111), with 2.3 terminal OH and 2.3 bridging OH per nm², carrying the product of O–H* + HfBr₄ → O–HfBr₃* + HBr. As first prepared, its Hf atom was bonded to two O and one OH of the face's own", "molecules": ["HfBr₄, hafnium tetrabromide", "H₂O, water", "HBr, hydrogen bromide"], "series": [{"series": "on several surfaces: first HfBr₄ binds at X–H and loses Br as HBr; and in this step H₂O replaces the grafted group's Br with OH, releasing HBr", "what_changes": "the surface", "here": "hydroxylated monoclinic HfO₂(-111), with 2.3 terminal OH and 2.3 bridging OH per nm²"}, {"series": "on hydroxylated monoclinic HfO₂(-111), with 2.3 terminal OH and 2.3 bridging OH per nm²: first HfL₄ binds at O–H and loses L as HL; and in this step H₂O replaces the grafted group's L with OH, releasing HL", "what_changes": "the ligand L", "here": "Br"}], "method": {"slab": "The slab was cut from the bulk crystal, with 3 trilayers, of which the lowest is held. Water was split on it, at places that were sought with the learned potential PET-MAD and ranked in r²SCAN+rVV10. Its back has the same ending, which is held too. The cell has r²SCAN+rVV10's own lattice constants. A terminal OH can lean over to bridge two Hf at almost no change of energy, so an adsorbate can move it. On the like face of ZrO₂ every OH is bridging. For this record DFT relaxed all but the 45 held atoms of the slab's 129 (Hf₃₇H₁₁O₇₈Br₃), in a periodic cell of 11.87 by 12.09 Å at 114° (1.31 nm²) that is 27.5 Å high.", "dft": "Plane-wave PAW DFT in our DFT code, with a cutoff of 540 eV (around which the plane waves fade out), the Γ point alone, Gaussian smearing of 0.01 eV and a dipole correction. Each gas is one molecule in a box, at the same cutoff. Structures were converged on r²SCAN+rVV10's own forces, to 0.03 eV/Å unless a doubt says otherwise, by our optimiser, in which a learned potential only chooses the next point. Each energy is then a single point with a search for lower electronic states, magnetic ones included. The values in HSE06-D3(BJ), rev-vdW-DF2, RPBE and ωB97M-V are such single points on r²SCAN+rVV10's structures, and not those methods' own minima or saddles. RPBE has no dispersion term, so can put a state that dispersion binds, as it does a large adsorbed molecule, far too high.", "search": "Paths were searched with the potential PET-MAD (PET-MAD-S 1.6, learned from r²SCAN without spin), with D3(BJ) added. From 9 choices of reacting atoms it relaxed 199 poses with the bonds half made, tried to climb from 34 of them to saddles, and drove the bonds from 20 other starts, and found 12 paths, repeats included. The choices were of these sorts: at the grafted Hf, with the molecule's hydrogen going straight to the Br; at the grafted Hf, with the molecule's proton passed on by an OH bonded to two Hf; at the grafted Hf, with the molecule's proton passed on by an OH bonded to one Hf. A second learned potential made 155 further searches for saddles and relaxed 200 poses of the adsorbed gas. The path that is given began as the second potential's proposal. 6 of the lowest paths were then tried in DFT. Each saddle has a negative curvature in DFT, and was followed down on both sides. A lower path, or another reaction altogether, may exist. Any barrier between the gas and the path's start wasn't searched for in DFT. For the product, DFT also began from a like step's form, with this step's elements put in and relaxed on a learned potential.", "zero_point_terms": "They are harmonic, from the vibrations of 11 atoms at and around the reacting bonds, with all the others held. Each is for r²SCAN+rVV10's own states, and needn't suit a method whose value is between others.", "warnings": "The optimiser's points go through the program's interface for dynamics, which can warn of a trajectory's energy whenever the search jumps to an unrelated structure. A real change of electronic state at a given structure shows against its single point, and is then listed as a doubt."}, "known_errors": ["This sort of step missed our check against measurements. Against 4 measured apparent activation energies, of silanes with silica's OH and of water with Al–CH₃, with zero-point terms added, r²SCAN+rVV10 was off by 0.27 eV on average (31% of their mean size), and too low in 2. On the same structures the error was 0.26 eV (30%) in HSE06-D3(BJ), 0.28 eV (33%) in rev-vdW-DF2, 0.48 eV (56%) in RPBE. Of 5 differences over 0.3 eV between those cases, r²SCAN+rVV10 had the right sign in 3, and was off by 0.45 eV (55%) on average. One reference was measured in supercritical CO₂, and one is our slope through two measured rates. No barrier of a metal precursor, or on a nitride, was checked. As a rough test of energies, one molecule's ligand exchanges in r²SCAN+rVV10 released this share of a whole cycle's measured heat, which includes the film's condensation: 72% for Al₂O₃.", "In 97 random steps of this kind, searched with one potential, a second search with twice the tries found a path more than 0.1 eV lower, or one with no barrier, in 16, where barriers averaged 0.9 eV. Three slower ones hadn't ended, and neither search can find a mechanism that wasn't among its routes.", "On our structures, mostly of non-metals, VASP's single points repeated 133 of r²SCAN+rVV10's barriers to 0.008 eV on average (1% of their mean size), and 159 reaction energies to 0.012 eV (1%). A finer k-mesh moved such values by under 0.01 eV on average (under 1%), and by 0.17 eV at most.", "Energies are electronic ones, extrapolated to no smearing, with no zero-point, thermal or entropy terms and no spin–orbit coupling. They hold for this slab and coverage, and the slab's size wasn't varied for this case."], "doubts": ["Some of these results are doubtful; see the notes after them."], "reacting_bonds": {"site_and_mechanism": "at the grafted Hf, with the molecule's hydrogen going straight to the Br", "bonds_to_form": ["H131–Br127", "Hf126–O130"], "bonds_to_break": ["O130–H131"], "bonds_free_to_break_or_stay": ["Hf126–Br127"]}, "outcome": "Two saddles were found on the path. The path's largest rise is from the adsorbed complex to the products apart.", "values": [{"quantity": "barrier", "definition": "The energy of saddle 1 less that of the adsorbed complex. It's the path's largest rise from a minimum to a later saddle. The path itself starts 1.02 eV above the latter, and no barrier between those two was calculated.", "eV": {"r²SCAN+rVV10": 1.65, "HSE06-D3(BJ)": 1.68, "rev-vdW-DF2": 1.58, "RPBE": 1.58, "ωB97M-V": 1.58}, "agreement": "The slab's 4 methods with dispersion span 0.10 eV, or 6% of r²SCAN+rVV10's value.", "zero_point_term_to_add_eV": {"r²SCAN+rVV10": -0.05}}, {"quantity": "saddle's energy from the gas", "definition": "The energy of saddle 1 less that of the reactants apart. It's negative where the saddle lies below the gas's level.", "eV": {"r²SCAN+rVV10": 0.03, "HSE06-D3(BJ)": 0.09, "rev-vdW-DF2": 0.13, "RPBE": 0.64, "ωB97M-V": 0.07}, "agreement": "The slab's 4 methods with dispersion agree on the sign, and span 0.10 eV.", "zero_point_term_to_add_eV": {"r²SCAN+rVV10": 0.06}}, {"quantity": "reverse barrier, out of an earlier well", "definition": "The energy of saddle 1 less that of intermediate 1. It's the largest such rise on the way back from the path's end. Intermediate 1 comes before the step's own change is complete, and from the path's end back to it the largest rise is only 0.11 eV in r²SCAN+rVV10.", "eV": {"r²SCAN+rVV10": 0.66, "HSE06-D3(BJ)": 0.66, "rev-vdW-DF2": 0.65, "RPBE": 0.81, "ωB97M-V": 0.62}, "agreement": "The slab's 4 methods with dispersion span 0.04 eV, or 6% of r²SCAN+rVV10's value.", "zero_point_term_to_add_eV": {"r²SCAN+rVV10": -0.03}}, {"quantity": "largest rise", "definition": "Each method's own largest rise from one state to a later one, between the reactants and the products, among the states that it calculated. In r²SCAN+rVV10 it's from the adsorbed complex to the products apart.", "eV": {"r²SCAN+rVV10": 1.95, "HSE06-D3(BJ)": 2.04, "rev-vdW-DF2": 1.72, "RPBE": 1.58, "ωB97M-V": 1.83}, "agreement": "The slab's 4 methods with dispersion span 0.32 eV, or 16% of r²SCAN+rVV10's value.", "zero_point_term_to_add_eV": {"r²SCAN+rVV10": -0.2}}, {"quantity": "adsorption energy", "definition": "The energy of the adsorbed complex less that of the reactants apart. It's negative where the gas binds. The value includes a change of the surface's own, in which Hf106–O121 parted. Only places near the reacting sites were searched.", "eV": {"r²SCAN+rVV10": -1.63, "HSE06-D3(BJ)": -1.59, "rev-vdW-DF2": -1.45, "RPBE": -0.94, "ωB97M-V": -1.51}, "agreement": "The slab's 4 methods with dispersion agree on the sign, and span 0.18 eV, or 11% of r²SCAN+rVV10's value. RPBE, without dispersion, has the same sign as r²SCAN+rVV10.", "zero_point_term_to_add_eV": {"r²SCAN+rVV10": 0.11}}, {"quantity": "reaction energy", "definition": "The energy of the products apart less that of the reactants apart. It's negative where the step releases energy. The surface after was relaxed from this path's end, and may not be in its lowest form.", "eV": {"r²SCAN+rVV10": 0.33, "HSE06-D3(BJ)": 0.46, "rev-vdW-DF2": 0.27, "RPBE": 0.28, "ωB97M-V": 0.32}, "agreement": "The slab's 4 methods with dispersion agree on the sign, and span 0.19 eV, or 58% of r²SCAN+rVV10's value. RPBE, without dispersion, has the same sign as r²SCAN+rVV10.", "zero_point_term_to_add_eV": {"r²SCAN+rVV10": -0.09}}, {"quantity": "reaction energy to the lowest product found", "definition": "The same equation's energy, to the lowest product found, which DFT relaxed from a form that this or a like step had reached. This case's series take this value. In it O94 is bonded to Hf99, Hf106, Hf100 and Hf126; Hf106 is bonded to O84, O111, O86, O130, O112, O94 and O117; Hf126 is bonded to O117, O122, O130, O94, Br127 and Br128; O130 is bonded to H132, Hf126 and Hf106.", "eV": {"r²SCAN+rVV10": -0.05, "HSE06-D3(BJ)": 0.06, "rev-vdW-DF2": -0.07, "RPBE": -0.14, "ωB97M-V": 0.08}, "agreement": "The slab's 4 methods with dispersion disagree on the sign, and span 0.15 eV. RPBE, without dispersion, has the same sign as r²SCAN+rVV10."}, {"quantity": "reaction energy before anything leaves", "definition": "The energy of the path's end less that of the reactants apart.", "eV": {"r²SCAN+rVV10": -0.3, "HSE06-D3(BJ)": -0.19, "rev-vdW-DF2": -0.22, "RPBE": 0.45, "ωB97M-V": -0.27}, "agreement": "The slab's 4 methods with dispersion agree on the sign, and span 0.11 eV, or 37% of r²SCAN+rVV10's value. RPBE, without dispersion, has the opposite sign to r²SCAN+rVV10.", "zero_point_term_to_add_eV": {"r²SCAN+rVV10": -0.05}}, {"quantity": "desorption energy of what leaves", "definition": "The energy of the products apart less that of the path's end. It includes the surface's relaxation afterwards, and no barrier to it was searched for.", "eV": {"r²SCAN+rVV10": 0.63, "HSE06-D3(BJ)": 0.65, "rev-vdW-DF2": 0.5, "RPBE": -0.17, "ωB97M-V": 0.59}, "agreement": "The slab's 4 methods with dispersion agree on the sign, and span 0.15 eV, or 24% of r²SCAN+rVV10's value. RPBE, without dispersion, has the opposite sign to r²SCAN+rVV10.", "zero_point_term_to_add_eV": {"r²SCAN+rVV10": -0.05}}], "rate_constants": {"about": "log₁₀ of rates in s⁻¹ over one saddle at one site, by harmonic transition-state theory. Each takes its method's energies, and r²SCAN+rVV10's quantum vibrations of the atoms that the zero-point terms cover, with those under 50 cm⁻¹ raised to that. The spread is that of the methods with dispersion. It isn't the whole error, since tunnelling, other paths, anharmonic motion and the other atoms' entropy are left out. None is given where a barrier is too low for the theory, or from a molecule that the method binds by under 3kT. They haven't been checked against measurements, and aren't rates of growth or etching.", "tables": [{"of": "From the gas over saddle 1. It's for a free site and an ideal gas at 1 Torr, and holds while adsorbed molecules mostly desorb again. None is given where they would mostly fill the site. The products lie above this saddle, so the whole step can be far slower.", "rates": [{"celsius": 400, "log10_per_second": {"r²SCAN+rVV10": null, "HSE06-D3(BJ)": null, "rev-vdW-DF2": 0.8, "RPBE": -3.0, "ωB97M-V": 1.3}}]}, {"of": "From the adsorbed complex over saddle 1. The molecule can desorb instead, so this doesn't rank gases by how readily they react. The products lie above this saddle, so the whole step can be far slower.", "rates": [{"celsius": 100, "log10_per_second": {"r²SCAN+rVV10": -8.6, "HSE06-D3(BJ)": -9.0, "rev-vdW-DF2": -7.7, "RPBE": -7.7, "ωB97M-V": -7.7}, "spread_in_decades": 1.3}, {"celsius": 200, "log10_per_second": {"r²SCAN+rVV10": -4.0, "HSE06-D3(BJ)": -4.3, "rev-vdW-DF2": -3.2, "RPBE": -3.2, "ωB97M-V": -3.2}, "spread_in_decades": 1.1}, {"celsius": 300, "log10_per_second": {"r²SCAN+rVV10": -1.0, "HSE06-D3(BJ)": -1.2, "rev-vdW-DF2": -0.3, "RPBE": -0.3, "ωB97M-V": -0.3}, "spread_in_decades": 0.9}, {"celsius": 400, "log10_per_second": {"r²SCAN+rVV10": 1.2, "HSE06-D3(BJ)": 1.0, "rev-vdW-DF2": 1.7, "RPBE": 1.7, "ωB97M-V": 1.7}, "spread_in_decades": 0.7}]}, {"of": "Backwards from intermediate 1 over saddle 1.", "rates": [{"celsius": 100, "log10_per_second": {"r²SCAN+rVV10": 3.9, "HSE06-D3(BJ)": 3.9, "rev-vdW-DF2": 4.1, "RPBE": 1.9, "ωB97M-V": 4.5}, "spread_in_decades": 0.6}, {"celsius": 200, "log10_per_second": {"r²SCAN+rVV10": 5.7, "HSE06-D3(BJ)": 5.7, "rev-vdW-DF2": 5.9, "RPBE": 4.1, "ωB97M-V": 6.2}, "spread_in_decades": 0.5}, {"celsius": 300, "log10_per_second": {"r²SCAN+rVV10": 6.9, "HSE06-D3(BJ)": 6.9, "rev-vdW-DF2": 7.0, "RPBE": 5.6, "ωB97M-V": 7.3}, "spread_in_decades": 0.4}, {"celsius": 400, "log10_per_second": {"r²SCAN+rVV10": 7.7, "HSE06-D3(BJ)": 7.7, "rev-vdW-DF2": 7.8, "RPBE": 6.6, "ωB97M-V": 8.0}, "spread_in_decades": 0.3}]}]}, "notes": ["The search met a form of the surface 0.12 eV below the one that it began from, and energies count from the lower. A state that doesn't share that form may be too high by about as much.", "DFT's first path began with a bond already parted or formed, and the way there raised its top to +0.03 eV from the reactants apart in r²SCAN+rVV10. It then tried the proposed paths that start whole and whose saddles lay below that. That gave a path whose saddles and end reach -0.28 eV, and whose last energy, with any further reactions, is +0.61 eV. It was less sound or not clearly better, so this record gives the first. The first's last energy is +0.33 eV."], "states": {"about": "All of these are r²SCAN+rVV10's, unless a key names another method. An atom's number is its place in the cell, and a bonded neighbour is any atom within about 1.3 times the sum of the covalent radii, which at a saddle can be a mere contact. Energies count from the surface before the step, with any arriving gas far away. An imaginary wavenumber is from DFT's curvature along a direction that the optimiser's model gave, so its size is a lower limit. Stiff vibrations are the harmonic ones above 1300 cm⁻¹, of the atoms around the reacting bonds alone. A slab's gap and edges are those of the whole thin slab at its k-points, surface states and underside included, so they aren't the material's own. Where a molecule has no bound empty level, its LUMO is a state of its box. The dipole is the whole cell's, and is positive where its positive end is on top.", "in_order": [{"state": "the surface before the step", "is": "a minimum", "lengths_Å": {"Hf126–Br127": 2.5}, "stiff_vibrations_per_cm": [3665], "bonded_neighbours_Å": {"Hf126": "O117 1.97, O122 2.09, O114 2.13, Br127 2.50, Br129 2.74, Br128 2.88", "Br127": "Hf126 2.50"}, "bader_charges_e": {"Hf126": 2.52, "Br127": -0.62}, "gap_eV": {"r²SCAN+rVV10": 4.4, "HSE06-D3(BJ)": 5.35}, "band_edges_from_the_vacuum_eV": {"r²SCAN+rVV10": {"highest_filled": -7.32, "lowest_empty": -2.92}, "HSE06-D3(BJ)": {"highest_filled": -7.87, "lowest_empty": -2.51}}, "dipole_e_Å": -0.5}, {"state": "the arriving gas", "is": "a molecule of H₂O", "lengths_Å": {"O130–H131": 0.96}, "stiff_vibrations_per_cm": [1642, 3811, 3913], "bonded_neighbours_Å": {"O130": "H131 0.96, H132 0.96", "H131": "O130 0.96"}, "bader_charges_e": {"O130": -1.13, "H131": 0.57}, "homo_lumo_gap_eV": {"r²SCAN+rVV10": 7.22, "HSE06-D3(BJ)": 7.97}}, {"state": "the adsorbed complex", "is": "a minimum off the path, the lowest that was found with the gas whole, which may lie at another site", "energy_eV": -1.63, "lengths_Å": {"O130–H131": 1.03, "O130–Hf106": 2.19, "H131–O121": 1.55}, "stiff_vibrations_per_cm": [1606, 2614, 3673, 3674], "bonded_neighbours_Å": {"Hf106": "O94 2.06, O84 2.09, O86 2.14, O130 2.19, O111 2.20, O112 2.23, O117 2.24", "O121": "H124 0.97, Hf98 2.03", "O130": "H132 0.97, H131 1.03, Hf106 2.19", "H131": "O130 1.03"}, "bader_charges_e": {"Hf106": 2.77, "O121": -1.26, "O130": -1.26, "H131": 0.66, "sum over the atoms from the gas": 0.02}, "gap_eV": {"r²SCAN+rVV10": 4.54, "HSE06-D3(BJ)": 5.5}, "dipole_e_Å": -0.38, "other_bonds_since_the_reactants": "Hf106–O130 formed, and Hf106–O121 parted"}, {"state": "the path's start", "is": "a minimum", "energy_eV": -0.61, "lengths_Å": {"H131–Br127": 2.43, "Hf126–O130": 2.28, "O130–H131": 0.97, "Hf126–Br127": 2.64}}, {"state": "saddle 1", "is": "a saddle", "energy_eV": 0.03, "lengths_Å": {"H131–Br127": 2.02, "Hf126–O130": 2.17, "O130–H131": 1.04, "Hf126–Br127": 3.46}, "angles_deg": {"O130–H131–Br127": 154, "Hf126–Br127–H131": 47, "H131–O130–Hf126": 100, "Br127–Hf126–O130": 59}, "imaginary_wavenumber_per_cm": 74, "stiff_vibrations_per_cm": [1528, 2505, 3656, 3797], "bonded_neighbours_Å": {"Hf126": "O117 1.95, O114 2.03, O122 2.09, O130 2.17, Br129 2.75, Br128 2.90", "Br127": "none", "O130": "H132 0.96, H131 1.04, Hf126 2.17", "H131": "O130 1.04"}, "bader_charges_e": {"Hf126": 2.61, "Br127": -0.73, "O130": -1.25, "H131": 0.6}, "gap_eV": {"r²SCAN+rVV10": 3.42, "HSE06-D3(BJ)": 4.32}, "dipole_e_Å": -0.08}, {"state": "intermediate 1", "is": "a minimum", "energy_eV": -0.63, "lengths_Å": {"H131–Br127": 2.09, "Hf126–O130": 2.18, "O130–H131": 1.02, "Hf126–Br127": 4.58}, "stiff_vibrations_per_cm": [1603, 2812, 3723, 3807], "bonded_neighbours_Å": {"Hf126": "O117 1.98, O114 1.99, O122 2.10, O130 2.18, Br129 2.58, Br128 2.93", "Br127": "Hf101 2.74", "O130": "H132 0.96, H131 1.02, Hf126 2.18", "H131": "O130 1.02"}, "bader_charges_e": {"Hf126": 2.6, "Br127": -0.69, "O130": -1.25, "H131": 0.62}, "gap_eV": {"r²SCAN+rVV10": 4.02, "HSE06-D3(BJ)": 4.93}, "dipole_e_Å": -0.17, "other_bonds_since_the_reactants": "Hf101–Br127 formed, and Hf102–Br129 parted"}, {"state": "saddle 2", "is": "a saddle", "energy_eV": -0.19, "lengths_Å": {"H131–Br127": 1.51, "Hf126–O130": 2.0, "O130–H131": 1.67, "Hf126–Br127": 4.35}, "angles_deg": {"O130–H131–Br127": 169, "Hf126–Br127–H131": 21, "H131–O130–Hf126": 109, "Br127–Hf126–O130": 42}, "imaginary_wavenumber_per_cm": 95, "stiff_vibrations_per_cm": [1704, 3665, 3840], "bonded_neighbours_Å": {"Hf126": "O117 1.97, O130 2.00, O114 2.08, O122 2.11, Br129 2.72, Br128 2.95", "Br127": "H131 1.51, Hf101 3.13", "O130": "H132 0.96, Hf126 2.00", "H131": "Br127 1.51"}, "bader_charges_e": {"Hf126": 2.61, "Br127": -0.35, "O130": -1.24, "H131": 0.32}, "gap_eV": {"r²SCAN+rVV10": 4.41, "HSE06-D3(BJ)": 5.35}, "dipole_e_Å": -0.05, "other_bonds_since_the_reactants": "Hf101–Br127 formed"}, {"state": "the path's end", "is": "a minimum", "energy_eV": -0.3, "lengths_Å": {"H131–Br127": 1.47, "Hf126–O130": 1.91, "O130–H131": 3.02, "Hf126–Br127": 4.22}, "stiff_vibrations_per_cm": [2029, 3667, 3924], "bonded_neighbours_Å": {"Hf126": "O130 1.91, O117 2.02, O122 2.10, O114 2.14, Br129 2.72, Br128 2.88", "Br127": "H131 1.47, Hf101 3.02", "O130": "H132 0.96, Hf126 1.91", "H131": "Br127 1.47"}, "bader_charges_e": {"Hf126": 2.62, "Br127": -0.26, "O130": -1.24, "H131": 0.26}, "gap_eV": {"r²SCAN+rVV10": 4.51, "HSE06-D3(BJ)": 5.46}, "dipole_e_Å": -0.04, "other_bonds_since_the_reactants": "Hf101–Br127 formed"}, {"state": "the surface after the step", "is": "a minimum", "lengths_Å": {"Hf126–O130": 1.91}, "stiff_vibrations_per_cm": [3675, 3933], "bonded_neighbours_Å": {"Hf126": "O130 1.91, O117 2.00, O122 2.11, O114 2.16, Br129 2.74, Br128 2.90", "O130": "H132 0.95, Hf126 1.91"}, "bader_charges_e": {"Hf126": 2.62, "O130": -1.25}, "gap_eV": {"r²SCAN+rVV10": 4.47, "HSE06-D3(BJ)": 5.43}, "band_edges_from_the_vacuum_eV": {"r²SCAN+rVV10": {"highest_filled": -6.74, "lowest_empty": -2.26}, "HSE06-D3(BJ)": {"highest_filled": -7.29, "lowest_empty": -1.86}}, "dipole_e_Å": -0.04}, {"state": "the leaving gas", "is": "a molecule of HBr", "lengths_Å": {"H131–Br127": 1.42}, "stiff_vibrations_per_cm": [2637], "bonded_neighbours_Å": {"Br127": "H131 1.42", "H131": "Br127 1.42"}, "bader_charges_e": {"Br127": -0.13, "H131": 0.13}, "homo_lumo_gap_eV": {"r²SCAN+rVV10": 6.8, "HSE06-D3(BJ)": 7.32}}]}, "structures": {"about": "Positions in Å of the reacting groups and the atoms that hold them, with the vacuum along +z. The slab is periodic in its plane, so two bonded atoms may be printed a cell apart. The minima and saddles are r²SCAN+rVV10's.", "the path's start": "Hf101 -1.77 -0.53 14.78; O114 3.03 1.87 15.68; O117 0.48 2.58 16.09; O122 2.02 4.60 16.83; Hf126 2.00 2.57 17.36; Br127 0.17 1.55 18.96; Br128 3.28 -0.03 17.85; Br129 4.84 3.34 17.73; O130 2.38 3.42 19.44; H131 1.85 2.91 20.07; H132 3.31 3.44 19.71", "saddle 1": "Hf101 -1.76 -0.53 14.84; O114 3.04 1.85 15.64; O117 0.47 2.58 16.07; O122 1.98 4.57 16.83; Hf126 2.02 2.52 17.26; Br127 -0.57 0.40 18.15; Br128 3.21 -0.07 17.82; Br129 4.55 3.33 17.96; O130 1.32 2.39 19.32; H131 0.58 1.68 19.21; H132 1.91 2.12 20.04", "saddle 2": "Hf101 -1.77 -0.53 14.86; O114 3.06 1.85 15.63; O117 0.46 2.55 16.09; O122 1.95 4.65 16.84; Hf126 2.03 2.59 17.28; Br127 -1.33 -0.10 17.92; Br128 3.17 -0.08 17.80; Br129 4.54 3.37 17.97; O130 0.86 2.01 18.79; H131 -0.31 0.97 18.21; H132 1.14 1.52 19.57", "the path's end": "Hf101 -1.78 -0.54 14.84; O114 3.09 1.85 15.61; O117 0.45 2.47 16.20; O122 2.00 4.68 16.81; Hf126 2.11 2.65 17.34; Br127 -1.19 0.05 17.74; Br128 3.06 -0.03 17.80; Br129 4.68 3.38 17.84; O130 1.35 2.55 19.09; H131 -0.46 1.16 17.11; H132 1.24 2.02 19.88"}, "notes_on_the_results": {"doubts": ["The path's start lies 1.02 eV above the adsorbed complex. No path up to it was converged, so a higher saddle may lie there. Or a much easier way may start from that complex.", "In the adsorbed complex, from which the barrier counts, the gas is bonded to Hf106 and not to the reacting site. It binds there by 1.63 eV in r²SCAN+rVV10, so much of that value may be its release, and not the reaction's own barrier."]}, "run_times": ["search for the lowest product with the learned potential PET-MAD and D3(BJ), 2 runs (131 to 132 atoms): 414 to 554 s each on 16 vCPUs (AMD EPYC, Intel Xeon).", "first guesses at the step's saddles with the learned potential PET-MAD and D3(BJ), 2 runs (131 to 132 atoms): 442 to 457 s each on 16 vCPUs (AMD EPYC).", "relaxations with a learned potential, and not DFT, 3 runs (129 to 132 atoms): 35 to 56 s each on one shared H100.", "checks of the proposed structures with the learned potential PET-MAD and D3(BJ), 3 runs (131 to 132 atoms): 38 to 2,327 s each on 8 vCPUs (AMD EPYC, Intel Xeon).", "r²SCAN+rVV10 relaxation in our DFT code, with the learned potential PET-MAD choosing the steps, 21 runs (126 to 132 atoms): 44 to 487 s each on 16 vCPUs (AMD EPYC, AMD EPYC 9755, Intel Xeon).", "r²SCAN+rVV10 single point in our DFT code, with a search for lower electronic states, 32 runs (126 to 132 atoms): 99 to 303 s each on 16 vCPUs (AMD EPYC, AMD EPYC 9755, Intel Xeon, Intel Xeon 6975P-C).", "r²SCAN+rVV10 relaxation of a molecule in our DFT code, with the learned potential PET-MAD choosing the steps, 4 runs (2 to 5 atoms): 12 to 29 s each on 8 vCPUs (AMD EPYC, Intel Xeon).", "r²SCAN+rVV10 single point of a molecule in our DFT code, with a search for lower electronic states, 4 runs (2 to 5 atoms): 15 to 39 s each on 8 vCPUs (AMD EPYC, Intel Xeon).", "relaxations with the learned potential PET-MAD and D3(BJ), 2 runs (129 to 130 atoms): 84 to 153 s each on 16 vCPUs (Intel Xeon).", "search for the step's paths with the learned potential PET-MAD and D3(BJ) (132 atoms): 9,948 s on 16 vCPUs (Intel Xeon).", "searches for saddles and their ends with a learned potential, and not DFT, 3 runs (132 atoms): 43 to 554 s each on one shared H100.", "turning groups about their bonds, with no energies: 3 s on 4 vCPUs (AMD EPYC).", "r²SCAN+rVV10 search for saddles and their ends in our DFT code, with the learned potential PET-MAD choosing the steps, 4 runs (132 atoms): 1,102 to 5,246 s each on 16 vCPUs (AMD EPYC, Intel Xeon).", "rev-vdW-DF2 single point in our DFT code, with a search for lower electronic states, 3 runs (129 to 132 atoms): 94 to 121 s each on 16 vCPUs (AMD EPYC, AMD EPYC 9755).", "RPBE single point in our DFT code, with a search for lower electronic states, 3 runs (129 to 132 atoms): 96 to 108 s each on 16 vCPUs (AMD EPYC, AMD EPYC 9755).", "HSE06-D3(BJ) single point in our DFT code, with a search for lower electronic states (130 atoms): 21 s on one H100.", "ωB97M-V single point in our DFT code, with a search for lower electronic states, 2 runs (129 to 130 atoms): 56 to 70 s each on one H100.", "rev-vdW-DF2 single point of a molecule in our DFT code, with a search for lower electronic states, 3 runs (2 to 3 atoms): 11 to 20 s each on 8 vCPUs (AMD EPYC).", "RPBE single point of a molecule in our DFT code, with a search for lower electronic states, 3 runs (2 to 3 atoms): 5 to 10 s each on 8 vCPUs (AMD EPYC).", "HSE06-D3(BJ) single point of a molecule in our DFT code, with a search for lower electronic states, 3 runs (2 to 3 atoms): 12 to 19 s each on 8 vCPUs (AMD EPYC).", "ωB97M-V single point of a molecule in our DFT code, with a search for lower electronic states, 3 runs (2 to 3 atoms): 26 to 36 s each on 8 vCPUs (AMD EPYC).", "HSE06-D3(BJ) single point in our DFT code, with a search for lower electronic states (129 atoms): 1,233 s on 16 vCPUs (AMD EPYC 9755).", "rev-vdW-DF2 single points on 5 structures in our DFT code, with a search for lower electronic states (132 atoms): 518 s on 16 vCPUs (AMD EPYC).", "RPBE single points on 5 structures in our DFT code, with a search for lower electronic states (132 atoms): 346 s on 16 vCPUs (AMD EPYC).", "HSE06-D3(BJ) single points on 5 structures in our DFT code, with a search for lower electronic states (132 atoms): 98 s on one H200.", "ωB97M-V single points on 5 structures in our DFT code, with a search for lower electronic states (132 atoms): 296 s on one H200.", "r²SCAN+rVV10 force constants by finite differences in our DFT code, 12 runs (129 to 132 atoms): 949 to 2,184 s each on 16 vCPUs (AMD EPYC, AMD EPYC 9755, Intel Xeon).", "r²SCAN+rVV10 force constants by finite differences in our DFT code, 3 runs (2 to 3 atoms): 20 to 35 s each on 8 vCPUs (AMD EPYC).", "HSE06-D3(BJ) single point in our DFT code, with a search for lower electronic states (132 atoms): 20 s on one H200.", "ωB97M-V single point in our DFT code, with a search for lower electronic states (132 atoms): 49 s on one H200.", "rev-vdW-DF2 single points on 4 structures in our DFT code, with a search for lower electronic states (132 atoms): 316 s on 16 vCPUs (AMD EPYC).", "RPBE single points on 4 structures in our DFT code, with a search for lower electronic states (132 atoms): 239 s on 16 vCPUs (AMD EPYC).", "HSE06-D3(BJ) single points on 4 structures in our DFT code, with a search for lower electronic states (132 atoms): 82 s on one H200.", "ωB97M-V single points on 4 structures in our DFT code, with a search for lower electronic states (132 atoms): 228 s on one H200."]}